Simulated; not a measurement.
{"series": "the Si 2p line of Si that is bonded to three O and one N at an interface, from that of the Si there, by the stack", "what_changes": "the stack, and the atom's own place and strain", "about": "These values are gathered from the members' own records, and the series may have further members that aren't given here. A pair of members is compared in the methods that have both. The methods disagree on it if two put it in opposite orders, each by more than any stated margin, and it's otherwise too close to tell if one is within that margin. Signs are counted likewise. A percentage is null where the mean size is within the margin. Agreement between methods doesn't show that they're right.", "quantities": [{"quantity": "its shift, in eV", "methods_and_checks": ["XPS binding energies by ΔSCF in VASP 6.6.1, with plane waves to 420 eV and PAW potentials, in the screened hybrid HSE06, the meta-GGA r²SCAN and the GGA PBEsol, each self-consistent. A binding energy is the total energy with one core electron taken from one atom, less the ground state's, with the atoms held. The valence electrons relax about the hole. The hole is spherical and has no spin, and the other core electrons are frozen, so there are no multiplets, spin–orbit splittings, satellites or widths. The structures were relaxed beforehand in our DFT code's HSE06. The runs have the one k-point (¼, ¼, ¼). The electron leaves the cell, and the hole's periodic images are removed by this study's own solution of Komsa and Pasquarello's model, with the layers' calculated optical permittivities. That leaves a lone hole at its nearest interface, with the thick layer on each side going on for ever, and with any layer of under 8.5 Å between them as it is. No layer has free carriers. Each binding energy is calculated as a difference from the same line in a gas, and put on an absolute scale by the measured Si 2p at 107.3 eV in SiH₄ (as given in Ozaki, arXiv:1607.05544, 2016). A shift uses no measured value. The valence edge of Si is its bulk's, at the layer's middle in the clean stack, in each functional's own bands, and a crystal's includes spin–orbit coupling. Its distance from this cell's last filled level is our DFT code's, with r²SCAN's for PBEsol. A measurement from the Fermi level is higher by that level's height over the edge. Against measurements, this study's HSE06 values (r²SCAN's at metals) were off on average by 0.32 eV (28.4%) in 55 shifts of atoms at interfaces or defects (with the right sign in 50 of the 51 of 0.3 eV or more), 0.33 eV (12.1%) in 16 shifts between layers (with the right sign in 16 of the 16 of 0.3 eV or more) and 0.42 eV (42% of a typical shift of 1 eV) in 38 lines counted from another element's or from a metal's Fermi level. Our marks are 25% with nine right signs in ten for each of the first two groups, and 0.5 eV for the third. By those, the first misses. Without GeO₂'s values, whose miss led us to change Ge's PAW file, the first group was 0.29 eV (26.6%) off, and the first misses. 49 more measured values have no calculated one. A measured peak's assignment to a bonding is itself often inferred, and some were measured on another shell, as Ga's and Ge's 3d. Of the shifts in the first two groups, Si's 36 were 0.20 eV (10.8%) off. As a test of the frozen core, HSE06's shifts between gas molecules were set against all-electron ΔSCF in PySCF: Si 2p was, on average over 5 shifts, 0.26 eV (12%) too large. Each value is one atom's, in one small model, and atoms of one bonding differ by a few tenths of an eV in a glass. The core is frozen but for the hole."], "members": [{"member": "Si122 in a stack of HfO₂/nitrided SiO₂ on Si(001), 2.2 Å into the amorphous SiO₂ from interface 1", "HSE06": 2.51, "r²SCAN": 2.61, "PBEsol": 2.29}, {"member": "Si150 in a stack of nitrided SiO₂ on Si(001), 0.9 Å into the amorphous SiO₂ from interface 1", "HSE06": 3.49, "r²SCAN": 3.59, "PBEsol": 3.22}, {"member": "Si162 in a stack of nitrided SiO₂ on Si(110), 0.9 Å into the amorphous SiO₂ from interface 2", "HSE06": 2.9, "r²SCAN": 3.01, "PBEsol": 2.65}, {"member": "Si170 in a stack of HfO₂/nitrided SiO₂ on Si(001), at interface 3", "HSE06": 3.25, "r²SCAN": 3.31, "PBEsol": 2.96}, {"member": "Si182 in a stack of Si₄O₅N₂ on Si(001), 0.6 Å into the amorphous Si₄O₅N₂ from interface 1", "HSE06": 3.37, "r²SCAN": 3.47, "PBEsol": 3.09}], "agreement": {"margin": 0.1, "all methods": {"on_each_member's_sign": {"agree": 5, "disagree": 0}, "on_each_pair's_order": {"agree": 10, "disagree": 0}}, "r²SCAN against HSE06": {"on_each_member's_sign": {"agree": 5, "disagree": 0}, "on_each_pair's_order": {"agree": 10, "disagree": 0}, "mean_difference": 0.094, "mean_absolute_difference_as_percent_of_the_mean_size": 3.0, "mean_absolute_difference_in_changes_between_members_as_percent_of_their_mean_size": 4.1}, "PBEsol against HSE06": {"on_each_member's_sign": {"agree": 5, "disagree": 0}, "on_each_pair's_order": {"agree": 10, "disagree": 0}, "mean_difference": -0.262, "mean_absolute_difference_as_percent_of_the_mean_size": 8.4, "mean_absolute_difference_in_changes_between_members_as_percent_of_their_mean_size": 7.0}}}]}